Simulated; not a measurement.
{"formula": "BaGd2Mn2O7", "space_group": "P4_2/mnm", "property": "Mössbauer parameters", "of": {"nucleus": "155Gd"}, "method": {"name": "r²SCAN", "program": "dft", "known_error": "In our tests its isomer shifts missed 17 measured ones by 0.02 mm/s on average, of a range of 0.7."}, "notes": ["The parameters are for atoms at rest. Velocities are for the γ ray of 86.5 keV. They are calculated without the U, on the structure and in the magnetic order that r²SCAN+U gave. The coupling is eQVzz, for the ground level's tabulated quadrupole moment Q of +1270 mb (Stone, IAEA, INDC(NDS)-0833, 2021).", "The isomer shift is against a source in SmPd₃, from the density at the nucleus by a straight line that is fitted to the measured shifts of 17 sites. Thirteen of those sites are in closely related silicides, and none is in an oxide. In our tests on three metals, Vzz was 0.4 to 1.6 times the measured one.", "Spin–orbit coupling is left out, which can move the gradients at and beside Gd. In our tests it moved some heavy elements' by next to nothing, and Bi's in Bi₂Se₃ by over half.", "The gradients are those of the magnetic state, whose order, uneven filling of the orbitals or slight distortion can give a site a gradient or an asymmetry that the structure's symmetry forbids.", "Where the asymmetry is near 1, the signs and Vzz's axis say little.", "The remaining notes are on the crystal's structure and ground state.", "r²SCAN+U can choose the wrong magnetic order, or give one to a crystal that really has none."], "caution": "The crystal's structure or ground state is in some doubt; see the notes after the results.", "structure": {"cell": {"a": 5.568, "c": 19.903}, "sites": [["Ba", "4f", 0.2446, 0.2446, 0], ["Gd", "8j", 0.2276, 0.2276, 0.1833], ["Mn", "8j", 0.246, 0.246, 0.3975], ["O", "4e", 0, 0, 0.0981], ["O", "4e", 0, 0, 0.3761], ["O", "4g", 0.2706, 0.7294, 0], ["O", "8h", 0, 0.5, 0.1118], ["O", "8j", 0.3053, 0.3053, 0.2903]], "relaxed_in": "r²SCAN+U (U = 1.7 eV on Mn)", "starting_structure": "a measured one from the Crystallography Open Database"}, "values": {"sites": {"Gd": {"isomer_shift_mm_per_s": 0.54, "quadrupole_coupling_mm_per_s": -5.34, "Vzz_1e21_V_per_m2": -12.1, "asymmetry": 0.87, "Vzz_axis": "at 22° to its shortest bond (to O)"}}}, "ground_state": {"method": "r²SCAN+U", "program": "dft", "energy_above_hull_meV_per_atom": 3, "magnetic_order": "antiferromagnetic", "kind_of_order_is_decided_in_this_method": false}, "notes_on_the_results": {"notes": ["No hyperfine field is given, since in our tests at Eu and Gd its contact part was 3 to 8 times the whole measured field.", "The remaining notes are on the crystal's structure and ground state.", "The magnetic order is undecided, since the lowest states are too close to rank with confidence.", "The electrons with a U may settle in several states, and this is the lowest that a search found in this cell.", "The crystal comes out as a metal with its U, which suits insulators: a U favours moments, and an order of charges or orbitals that would open a gap can be missed."]}, "run_times": {"this_property": ["r²SCAN single point, 2 runs (48 atoms, spin-polarised): 33 s (16 k-points) and 4.3 min (243 k-points) on 16 vCPUs (AMD EPYC).", "r²SCAN single point with electric field gradients, 2 runs (48 atoms, spin-polarised): 1.9 min (128 k-points) and 2.9 min (243 k-points) on 16 vCPUs (AMD EPYC).", "Together these used 2.6 vCPU-hours."]}}